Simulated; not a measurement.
{"material": "AlN with Sc on 8.33% of the cation sites, as a (0001) film at -1% biaxial strain", "series": ["AlN with 4 Sc on cation sites, in a cell of 48 formula units, as a film: the strain changes", "AlN with 4 X on cation sites, in a cell of 48 formula units, as a film at -1% strain: the element X changes", "AlN with n Sc on cation sites, in a cell of 48 formula units, as a film at -1% strain: the number n changes"], "method": "Plane-wave PAW DFT in our DFT code, with static nuclei, in a neutral periodic cell of 48 formula units, Al44Sc4N48. Structures were searched with the learned potential PET-MAD, which also proposed the steps, and relaxed on r²SCAN+rVV10's forces at the k-point (¼, ¼, ¼). Values in r²SCAN, PBEsol and LDA are each relaxed again in that functional, on its own lattice, and HSE06's are single points on the r²SCAN+rVV10 structures. Energies, gaps and charges are taken on four k-points that include Γ, after a search for lower electronic states, which also tries spin in the main method, and in the others if the gap is narrow. A gap is between the last filled and the first empty level there, a defect's included. The smooth cutoff is centred at 570 eV, or 510 eV in HSE06. The film is a bulk cell with no surfaces, whose plane is held at this strain from the same composition's stress-free wurtzite phase (positive is tensile). Its height is free. The cations are in one fixed quasi-random arrangement. Coordinations are Hoppe's effective ones, with their weighted bond lengths. The layered structure is the wurtzite's own cell, relaxed with each column's mean buckling held at zero, so it needn't be a minimum. Two cells' levels are lined up by the mean electrostatic potential at their N atoms. There is no vibrational, surface or interface energy.", "known_errors": ["The checks against measurements give mean differences, for r²SCAN+rVV10 unless another method is named. Our marks were set beforehand. A value's is in brackets, and changes between compositions or stresses have to be within 50% of their size, with 80% going the right way.", "The lattice constant a, against AlScN and GaScN films: 0.8% off on 13 values (mark 1%); the changes are 31% off; 9 of 9 go the right way. This met our marks.", "The ratio c/a, against AlScN, AlBN, GaScN and ZnMgO films: 0.9% off on 20 values (mark 1.5%); the changes are 33% off; 12 of 12 go the right way. This met our marks.", "The HSE06 gap, against AlScN, AlBN, AlYN and ZnMgO films: 12% off on 13 values (mark 10%); the changes are 39% off; 7 of 8 go the right way. This missed our marks.", "The dopant's share past which rock salt is lower than wurtzite, against where it first appears in films: 33% off on 4 values (mark 25%). This missed our marks. It's 49% against 35 to 40% in AlScN, 37% against 58% in ZnMgO, and 19% against 30% in AlCrN.", "Other dopants weren't checked, nor the effects of vacancies or strain.", "VASP's r²SCAN+rVV10 differs by 1% on 7 energies (of 339 meV per formula unit on average).", "In undoped crystals, on 33 energies (of 350 meV per formula unit on average), the differences from the RPA are 3% for r²SCAN+rVV10, 5% for r²SCAN, 9% for PBEsol, 6% for LDA and 4% for HSE06.", "A doped cell's stress-free phases are searched twice, the second time harder. So a lower form may remain.", "Another quasi-random arrangement of the dopants changed 36 energies between phases by 5% on average, and 27 meV per formula unit at most."], "energy_over_the_wurtzite_phase_meV_per_formula_unit": {"layered hexagonal (held flat)": {"r²SCAN+rVV10": 460.4, "r²SCAN": 465.0, "PBEsol": 418.0, "LDA": 426.0, "HSE06": 455.9, "methods_agree_on_the_sign": "yes"}}, "lowest_of_these": {"r²SCAN+rVV10": "wurtzite", "r²SCAN": "wurtzite", "PBEsol": "wurtzite", "LDA": "wurtzite", "HSE06": "wurtzite"}, "changes": {"from": "AlN with Sc on 8.33% of the cation sites, as a (0001) film at 0% biaxial strain", "the layered hexagonal (held flat) phase's energy over the wurtzite phase's, in meV per formula unit": {"r²SCAN+rVV10": 81.3, "r²SCAN": 79.7, "PBEsol": 79.2, "LDA": 82.8, "HSE06": 80.1, "methods_agree_on_the_sign": "yes"}, "the wurtzite phase's gap, in eV": {"r²SCAN+rVV10": 0.17, "r²SCAN": 0.16, "PBEsol": 0.2, "LDA": 0.15, "HSE06": 0.21, "methods_agree_on_the_sign": "yes"}, "the wurtzite phase's last filled and first empty levels, in eV": {"HSE06": [-0.14, 0.06]}}, "phases": {"wurtzite": {"search": "PET-MAD relaxed 17 starts, of which 17 kept this phase, and r²SCAN+rVV10 refined 1.", "r²SCAN+rVV10": {"a_A": 3.11, "c_A": 5.022, "c_over_a": 1.615, "mean_u": 0.3809, "least_and_most_buckling_of_a_column_A": [0.5, 0.63], "volume_per_cation_site_A3": 21.04, "by_element": {"Al": {"coordination": 4.0, "bond_A": 1.885, "bader_charge_e": 2.5}, "Sc": {"coordination": 4.0, "bond_A": 2.044, "bader_charge_e": 1.88}, "N": {"coordination": 3.9, "bond_A": 1.893, "bader_charge_e": -2.45}}, "mean_stress_in_the_plane_GPa": -4.6}, "r²SCAN": {"a_A": 3.114, "c_A": 5.029}, "PBEsol": {"a_A": 3.119, "c_A": 5.03}, "LDA": {"a_A": 3.094, "c_A": 4.989}, "gap_eV": {"r²SCAN+rVV10": 4.84, "r²SCAN": 4.85, "PBEsol": 4.21, "LDA": 4.26, "HSE06": 5.69}}, "layered hexagonal (held flat)": {"r²SCAN+rVV10": {"a_A": 3.11, "c_A": 4.47, "c_over_a": 1.437, "mean_u": 0.5, "least_and_most_buckling_of_a_column_A": [0.0, 0.0], "volume_per_cation_site_A3": 18.73, "by_element": {"Al": {"coordination": 3.4, "bond_A": 1.803, "bader_charge_e": 2.53}, "Sc": {"coordination": 4.2, "bond_A": 1.997, "bader_charge_e": 1.84}, "N": {"coordination": 3.3, "bond_A": 1.812, "bader_charge_e": -2.47}}, "mean_stress_in_the_plane_GPa": -41.0}, "r²SCAN": {"a_A": 3.114, "c_A": 4.489}, "PBEsol": {"a_A": 3.119, "c_A": 4.464}, "LDA": {"a_A": 3.094, "c_A": 4.41}, "gap_eV": {"r²SCAN+rVV10": 3.03, "r²SCAN": 3.06, "PBEsol": 2.54, "LDA": 2.49, "HSE06": 3.86}, "last_filled_and_first_empty_levels'_shifts_from_the_wurtzite_phase_eV": {"HSE06": [1.67, -0.15]}}}, "r²SCAN+rVV10_structure_of_the_wurtzite_phase": {"cell_A": [[9.331, 0.0, 0.0], [0.0, 10.774, 0.0], [0.0, 0.0, 10.044]], "fractional_positions": {"Al": "0.9993 0.0014 0.0003; 0.1656 0.2501 0.9996; 0.0010 0.1667 0.2505; 0.1613 0.4155 0.2479; 0.9960 0.9997 0.5006; 0.1622 0.2511 0.5003; 0.9998 0.1669 0.7499; 0.1634 0.4174 0.7529; 0.9989 0.5005 0.9999; 0.1651 0.7497 0.0004; 0.0020 0.6669 0.2504; 0.1623 0.9159 0.2470; 0.9955 0.4989 0.5011; 0.1616 0.7521 0.5004; 0.0005 0.6660 0.7499; 0.1638 0.9165 0.7541; 0.3326 0.0001 0.0016; 0.5004 0.2478 0.0034; 0.3310 0.1698 0.2479; 0.5036 0.4112 0.2491; 0.5044 0.2465 0.4972; 0.3317 0.1635 0.7528; 0.3319 0.5010 0.0059; 0.4976 0.7516 0.9968; 0.3303 0.6731 0.2485; 0.5010 0.9188 0.2471; 0.5036 0.7523 0.5040; 0.3296 0.6701 0.7520; 0.5008 0.9171 0.7534; 0.6680 0.0002 0.9999; 0.8338 0.2493 0.0002; 0.6686 0.1648 0.2499; 0.8356 0.4126 0.2505; 0.6717 0.9984 0.5002; 0.8335 0.2490 0.4998; 0.6683 0.1623 0.7497; 0.8370 0.4158 0.7510; 0.6687 0.4975 0.0008; 0.8370 0.7521 0.9979; 0.8366 0.9195 0.2500; 0.6741 0.4993 0.5021; 0.8349 0.7505 0.5035; 0.6700 0.6691 0.7513; 0.8351 0.9173 0.7508", "Sc": "0.3327 0.9998 0.4948; 0.4999 0.4145 0.7487; 0.3309 0.5019 0.4880; 0.6669 0.6678 0.2462", "N": "0.0002 0.0032 0.1883; 0.1649 0.2507 0.1875; 0.9989 0.1647 0.4406; 0.1495 0.4112 0.4341; 0.0001 0.0011 0.6905; 0.1670 0.2505 0.6913; 0.0000 0.1670 0.9389; 0.1663 0.4172 0.9432; 0.9978 0.5011 0.1885; 0.1645 0.7499 0.1881; 0.9985 0.6644 0.4409; 0.1509 0.9125 0.4341; 0.9999 0.4996 0.6907; 0.1642 0.7525 0.6904; 0.0005 0.6659 0.9384; 0.1653 0.9165 0.9434; 0.3312 0.0017 0.1944; 0.5008 0.2456 0.1912; 0.3314 0.1812 0.4347; 0.5164 0.4108 0.4396; 0.3312 0.9971 0.7015; 0.4998 0.2340 0.6848; 0.3329 0.1671 0.9425; 0.4982 0.4160 0.9542; 0.3333 0.5009 0.2004; 0.4877 0.7574 0.1823; 0.3334 0.6851 0.4361; 0.5153 0.9123 0.4346; 0.3206 0.5069 0.6930; 0.4997 0.7504 0.6945; 0.3316 0.6666 0.9414; 0.5006 0.9185 0.9417; 0.6688 0.9997 0.1884; 0.8350 0.2476 0.1898; 0.6699 0.1631 0.4390; 0.8343 0.4143 0.4396; 0.6684 0.9969 0.6902; 0.8328 0.2494 0.6899; 0.6669 0.1667 0.9397; 0.8344 0.4152 0.9396; 0.6695 0.4872 0.1870; 0.8470 0.7576 0.1851; 0.6683 0.6659 0.4523; 0.8343 0.9151 0.4399; 0.6800 0.5055 0.6897; 0.8361 0.7521 0.6928; 0.6675 0.6667 0.9443; 0.8340 0.9181 0.9390"}}, "run_times": ["one phase's search with PET-MAD, and its r²SCAN+rVV10 relaxations in our DFT code (96 atoms): 147 s on 4 vCPUs (AMD EPYC).", "one phase's search with PET-MAD, and its r²SCAN+rVV10 relaxations in our DFT code (96 atoms): 113 s on 8 vCPUs (AMD EPYC).", "one phase's r²SCAN+rVV10 relaxations in our DFT code as a clamped film, with starts and steps from PET-MAD (96 atoms): 153 s on 4 vCPUs (AMD EPYC).", "one route's r²SCAN+rVV10 relaxations and elastic bands in our DFT code, with starts and steps from PET-MAD (96 atoms): 611 s on 8 vCPUs (AMD EPYC).", "r²SCAN+rVV10 single points in our DFT code, with a search for lower electronic states and Bader charges (96 atoms): 162 s on 16 vCPUs (AMD EPYC).", "the phases, bands and saddle relaxed again in r²SCAN, in our DFT code, with steps from PET-MAD (96 atoms): 364 s on 8 vCPUs (AMD EPYC).", "r²SCAN single points in our DFT code, with a search for lower electronic states (96 atoms): 77 s on 16 vCPUs (AMD EPYC).", "the phases, bands and saddle relaxed again in PBEsol, in our DFT code, with steps from PET-MAD (96 atoms): 254 s on 8 vCPUs (AMD EPYC).", "PBEsol single points in our DFT code, with a search for lower electronic states (96 atoms): 24 s on 16 vCPUs (AMD EPYC).", "the phases, bands and saddle relaxed again in LDA, in our DFT code, with steps from PET-MAD (96 atoms): 330 s on 8 vCPUs (AMD EPYC).", "LDA single points in our DFT code, with a search for lower electronic states (96 atoms): 24 s on 16 vCPUs (AMD EPYC).", "HSE06 single points in our DFT code, with a search for lower electronic states (96 atoms): 23 s on one H200."]}